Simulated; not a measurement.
{"formula": "BaPdPtGe2", "space_group": "I-4m2", "property": "relaxed structure and formation energy", "method": {"name": "r²SCAN", "program": "our DFT code", "known_error": "On alloys and other crystals with few anions or none in our tests, it missed measured formation enthalpies by 0.05 eV per atom and volumes by 1.5% on average. Its competing phases and elements may have used any of our builds. Put on one zero, their energies agreed within 0.13 meV per atom in nine of ten, but about one magnetic run in fifty ended in another state."}, "notes": ["A learned potential took the relaxation's first steps, and DFT finished it. No distortion of lower symmetry was looked for, except any that an order of spins or orbitals brings, so the crystal may be unstable against one.", "The values with spin–orbit coupling rest on a further run, with no atom moved. All the others leave it out. In our tests on six compounds, our DFT code and VASP differed by 0.01 eV per atom on average in the coupling's effect on the formation energy.", "The hull is built from a list of measured and predicted phases of these elements, in the same method. Most of those were relaxed by a learned potential and then loosely by DFT, which in a few left the potential's cell as it was.", "In our tests the cohesive energies of 22 transition metals missed by 0.4 eV per atom on average, and a compound carries its elements' errors in proportion.", "The states at the Fermi level are averaged over about 0.1 eV.", "The formation energy is relative to bcc Ba, fcc Pd (ferromagnetic in r²SCAN, unlike the real metal; the moments lower that metal by about 10 meV per Pd atom), fcc Pt and diamond Ge.", "Our list of phases has no other structure of this formula, so none was compared."], "structure": {"cell": {"a": 4.441, "c": 11.349}, "sites": [["Ba", "2a", 0, 0, 0], ["Pd", "2c", 0, 0.5, 0.25], ["Pt", "2d", 0, 0.5, 0.75], ["Ge", "4e", 0, 0, 0.3522]], "relaxed_in": "r²SCAN", "before_relaxation": {"source": "a calculated one from the Alexandria database", "space_group": "I-4m2", "cell": {"a": 4.509, "c": 11.173}, "sites": [["Ba", "2a", 0, 0, 0], ["Pd", "2c", 0, 0.5, 0.25], ["Pt", "2d", 0, 0.5, 0.75], ["Ge", "4e", 0, 0, 0.3542]]}}, "values": {"formation_energy_eV_per_atom": -0.743, "energy_above_hull_meV_per_atom": 42, "cohesive_energy_eV_per_atom": 4.66, "band_gap_eV": 0.0, "states_at_fermi_level_per_eV_per_atom": 0.53, "unenhanced_sommerfeld_coefficient_mJ_per_K2_per_mol_of_atoms": 1.24, "density_g_per_cm3": 8.67, "volume_Å3_per_atom": 22.38, "magnetic_order": "none", "formation_energy_with_spin_orbit_eV_per_atom": -0.73, "band_gap_with_spin_orbit_eV": 0.0, "states_at_fermi_level_with_spin_orbit_per_eV_per_atom": 0.53, "dimensions_of_bonding": 3, "is_polar": false, "nearest_neighbours_Å": {"Pd–Ge": 2.51, "Pt–Ge": 2.51, "Ba–Ge": 3.56}, "neighbours": {"Ba": "8 Ge at 3.56 Å, 4 Pd at 3.60 Å and 4 Pt at 3.60 Å [2 more Ge at 4.00 Å]", "Pd": "4 Ge at 2.51 Å, 4 Pt at 3.14 Å and 4 Ba at 3.60 Å", "Pt": "4 Ge at 2.51 Å, 4 Pd at 3.14 Å and 4 Ba at 3.60 Å", "Ge": "2 Pd at 2.51 Å, 2 Pt at 2.51 Å, 1 Ge at 3.35 Å and 4 Ba at 3.56 Å [1 more Ba at 4.00 Å]"}, "lowest_mixture_of_other_formulas": [{"formula": "BaPtGe", "space_group": "P2_13", "share_of_atoms": 0.45, "formation_energy_eV_per_atom": -1.021, "structure_is_from": "the Materials Project"}, {"formula": "Pd2Ge", "space_group": "P-62m", "share_of_atoms": 0.3, "formation_energy_eV_per_atom": -0.522, "structure_is_from": "the Materials Project"}, {"formula": "BaPtGe3", "space_group": "I4mm", "share_of_atoms": 0.25, "formation_energy_eV_per_atom": -0.676, "structure_is_from": "the Materials Project"}], "energy_above_that_mixture_meV_per_atom": 42}, "notes_on_the_results": {"notes": ["No lower state came from starting with parallel or opposed spins."]}, "run_times": {"relaxation_and_ground_state": ["The learned potential PET-MAD, first guess at the structure, which DFT may not use (5 atoms): 13 s on 4 vCPUs (Intel Xeon).", "Our DFT code, r²SCAN single point, 8 runs: from 9 s (5 atoms, 75 k-points, spin-polarised) to 26 s (10 atoms, 144 k-points, spin-polarised, light settings) on 4 vCPUs (AMD EPYC), summing to 2.2 min.", "Our DFT code, r²SCAN single point (10 atoms, 144 k-points, spin-polarised, light settings): 15 s on 16 vCPUs (AMD EPYC).", "Our DFT code, r²SCAN relaxation (5 atoms, 400 k-points, 5 steps): 21 s on 4 vCPUs (AMD EPYC).", "Our DFT code, r²SCAN relaxation (5 atoms, 864 k-points, 6 steps): 18 s on 16 vCPUs (AMD EPYC).", "Our DFT code, r²SCAN single point with band energies (5 atoms, 400 k-points, bands at 184 k-points): 29 s on 4 vCPUs (AMD EPYC).", "Our DFT code, r²SCAN single point with density of states (5 atoms, 243 k-points, 1,944-point k-mesh for the density of states): 20 s on 4 vCPUs (AMD EPYC).", "Our DFT code, r²SCAN+SOC single point with density of states (5 atoms, 243 k-points, 1,944-point k-mesh for the density of states): 26 s on 16 vCPUs (AMD EPYC).", "Together these used 30 vCPU-minutes."]}}